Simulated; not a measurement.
{"formula": "Sr3PtSn3", "space_group": "C2/m", "property": "orbital make-up of the electronic states", "method": {"name": "r²SCAN, with Löwdin's projections of the states", "program": "our DFT code", "known_error": "In our tests on 61 crystals, our DFT code and VASP agreed within 0.05 eV on a centre and 1 point on a share nine times in ten, but another choice of orbitals often changes a share by 10 to 60% of itself, and typically moves a centre by 0.1 eV, or by 0.3 for an early metal's d and 0.7 for a metal's p."}, "notes": ["Our DFT code projects the states on free atoms' orbitals, made orthogonal by Löwdin's method, and our own script averages over energy, so counts and shares are approximate.", "A shell's centre is the mean energy of the middle 80% of its filled states, over all its element's atoms, and its marks are the means around their 10% and 90% points. Its count includes its share of the bonds, so a formally empty shell has one too.", "Energies are from the Fermi level, and states are counted down to −12 eV, or −17 for Sn 5s and Sn 5p. A shell may have gaps between its marks, so its centre is a mean and needn't be a level. Weight in a distant band can pull a mark far out, and the centre too.", "Densities of states are of both spins, and are converged to about 5%, except beside narrow peaks and in dips. Those at the Fermi level are averaged over about 0.1 eV, so beside a steep edge they take in its tail.", "The rest of the states lies in shells that aren't named, such as most elements' outer s, or in no orbital, as between the atoms. Most metals' empty p shells aren't projected on, so their neighbours' counts and shares take in part of that weight.", "The empty d shell of Sr is projected on for the shares, and not for the counts.", "The d shell of Sr is wide enough to take in part of the neighbours' states, so its weight at the Fermi level can be too high.", "These states are calculated without spin–orbit coupling, which would split Pt 5d and Sn 5p."], "values": {"filled_shells": {"Pt 5d": {"electrons_per_atom": 9.2, "centre_eV": -3.03, "lower_mark_eV": -4.0, "upper_mark_eV": -1.7}, "Sn 5s": {"electrons_per_atom": 1.6, "centre_eV": -7.25, "lower_mark_eV": -8.8, "upper_mark_eV": -3.5}, "Sn 5p": {"electrons_per_atom": 3.4, "centre_eV": -2.0, "lower_mark_eV": -4.7, "upper_mark_eV": -0.5}}, "states_at_the_fermi_level_per_eV_per_atom": 0.33, "mean_states_per_eV_per_atom_in_ranges_from_the_fermi_level": {"−1.5 to 0 eV": 0.6, "−0.3 to 0 eV": 0.39, "0 to 0.3 eV": 0.38, "0 to 1.5 eV": 0.44}, "shares_at_the_fermi_level_percent": {"Sn 5p": 44, "Sr 4d": 35, "Pt 5d": 11, "Sn 5s": 3, "the rest": 7}, "states_at_the_fermi_level_per_eV_per_atom_of_its_element": {"Sr 4d": 0.27, "Pt 5d": 0.27, "Sn 5s": 0.022, "Sn 5p": 0.34}}, "structure": {"cell": {"a": 11.837, "b": 4.826, "c": 15.813, "beta": 109.9}, "sites": [["Sr", "4i", 0.0265, 0, 0.3858], ["Sr", "4i", 0.0994, 0, 0.9193], ["Sr", "4i", 0.2438, 0, 0.2374], ["Pt", "4i", 0.2541, 0, 0.6069], ["Sn", "4i", 0.343, 0, 0.4622], ["Sn", "4i", 0.3882, 0, 0.9218], ["Sn", "4i", 0.4592, 0, 0.7591]], "relaxed_in": "r²SCAN", "starting_structure": "a calculated one from the Alexandria database"}, "ground_state": {"method": "r²SCAN", "program": "our DFT code", "energy_above_hull_meV_per_atom": 14, "magnetic_order": "none"}, "notes_on_the_results": {"notes": ["Within 1.5 eV of the Fermi level the density of states, per eV and atom and averaged over about 0.1 eV, is highest (0.82) at −1.00 eV. Within 1.5 eV of the Fermi level it is lowest (0.28) at +0.55 eV."]}, "run_times": {"this_property": ["Our DFT code, r²SCAN single point with density of states, 2 runs (14 atoms, 8×8×8 k-mesh, 15×15×15 k-mesh for the density of states): 4.2 to 4.5 min each on 16 vCPUs (AMD EPYC).", "Of these, the runs added for the analysis of the shells (methods run: r²SCAN) used 71 vCPU-minutes.", "Of these, the runs added for the analysis of the Fermi level (methods run: r²SCAN) used 67 vCPU-minutes.", "A calculation may also rest on runs that weren't added for it."]}}